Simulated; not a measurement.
{"material": "anatase TiO₂ with 2 Sc for Ti and 1 Mo for Ti in 16 formula units, in the lowest arrangement found, stress-free", "wanted": "its permittivity, soft modes and gap, as a capacitor's dielectric", "series": ["anatase TiO₂ with 2 Sc for Ti in 16 formula units, made neutral, in the lowest arrangement found, stress-free: what makes it neutral changes", "anatase TiO₂ with n times 2 Sc for Ti and 1 Mo for Ti, in the lowest arrangement found, stress-free: the share changes", "anatase TiO₂ with 2 M for Ti and 1 Mo for Ti in 16 formula units, in the lowest arrangement found, stress-free: M changes", "anatase TiO₂ with 2 Sc for Ti and 1 M for Ti in 16 formula units, in the lowest arrangement found, stress-free: M changes"], "method": "Plane-wave PAW DFT in VASP 6.6.1 (a patched build, r10), at 0 K and without spin, in a neutral periodic cell, Ti₁₃Sc₂MoO₃₂. It has a cutoff of 600 eV, mostly the GW potentials, a correction for Pulay stress, and 4 k-points, moved a quarter of a step off Γ. The learned potential PET-MAD relaxed all 23 distinct arrangements of the added and missing atoms. It then searched for distortions from 197 shaken starts, and PBEsol relaxed its lowest 6 minima and went on from the lowest. The arrangements had two searches, of which the second and longer favoured symmetric ones, and replaced the first only if PBEsol put it 3 meV per formula unit lower. As the cell repeats, its added Sc and Mo atoms form endless sheets of sites under 4 Å apart. Each functional relaxed the atoms and the lattice itself, and went on downhill wherever a vibration at Γ was unstable, alone or with a strain, whose stiffness was taken from the learned potential. So only distortions with this cell's period were tried. Force constants are by central differences: along all 141 directions in PBEsol, and along the soft and polar ones (20 in r²SCAN+rVV10 and 20 in the LDA) in the others, with PBEsol's between the rest. Optical permittivities and Born charges are by perturbation theory, which VASP doesn't have for meta-GGAs. So each permittivity that is labelled r²SCAN+rVV10 has that functional's structure and forces, but PBEsol's optical part and Born charges on that structure. For fields of 1 MV/cm, the atoms are relaxed at fixed strain under the field's forces on their zero-field Born charges, with the symmetry that the field leaves. Gaps are on a finer mesh through Γ. A hybrid's is for the r²SCAN+rVV10 structure, as PBEsol's gap there plus the hybrid's change from it on a coarse mesh. The dielectric-dependent hybrid is PBE0 with its share of exact exchange set to 1 over PBEsol's mean optical permittivity there.", "definitions": "Permittivities are relative and at fixed strain, for one domain with classical ions at 0 K, and have no part from moving walls, hopping defects or carriers. a, b and c are the conventional axes of the ideal anatase structure, as this cell deforms them. Where it shears them, values along a, b and c are along the three perpendicular directions that lie nearest to them. A mean is a third of the trace. A numerical range is for every force constant being 0.1 eV/Å² stiffer or softer, and a permittivity is given as over a value where a direction that carries a dipole is too flat to resolve. The permittivity between two fields is the change in electric displacement over the change in field, each applied to the relaxed cell. An axis's soft mode is the lowest transverse vibration that gives at least a tenth of the ions' permittivity along it, or else the one that gives most. Where several give about a tenth, a slight change in the forces can change which that is. A negative frequency is an imaginary one. A polar distortion is one that allows a polarisation which the ions on their ideal sites wouldn't, and may be only a dopant's off-centring. Shifts are from the nearest ideal sites, less the anions' mean shift. Their polarisation has no part from the electrons, and includes that of the atoms that move around a dopant or vacancy, which isn't ferroelectricity. Space groups hold within 0.012 Å, and coordinations are Hoppe's effective ones. A cell's framework is the bonds of the cations on Ti's sites, up to 1.3 times each one's mean length. The cell counts as its phase while it keeps most of the ideal framework's bonds, gains few others, and keeps roughly its shape, so it may be tilted, distorted, or rebuilt around a dopant.", "known_errors": ["Against measurements, where the first method is judged by marks that were set beforehand. In these checks alone, a cell with any polar distortion counts as having a 1/ε of 0, since none of the measured crystals is ferroelectric.", "1/ε of rutile, anatase, SnO₂ and GeO₂ at room temperature, in r²SCAN+rVV10, PBEsol and the LDA: 7 values are off by a mean 27%, 31% and 21%, or with signs −23%, −31% and −19% (mark 20%). That misses.", "1/ε of rutile, titanates and BaZrO₃ under 50 K, in r²SCAN+rVV10, PBEsol and the LDA: 6 values are off by a mean 32%, 49% and 31%, or with signs −27%, −49% and −2.7% (mark 20%). That misses.", "1/ε between undoped oxides or their axes, in r²SCAN+rVV10, PBEsol and the LDA: 20 changes are off by 23%, 24% and 26% of their mean size (mark 50%); the sign is right in 20, 20 and 20 of 20 (mark 80%). That passes. Scored again afterwards, with each polar cell's own permittivity: 20 changes are off by 24%, 26% and 26% of their mean size; the sign is right in 20, 19 and 20 of 20.", "1/ε with doping or alloying, in rutile, perovskites and MgO, where Al in rutile has only a sign, in r²SCAN+rVV10, PBEsol and the LDA: 7 changes are off by 132%, 122% and 136% of their mean size (mark 50%); the sign is right in 8, 5 and 7 of 10 (mark 80%). That misses. Scored again afterwards, with each polar cell's own permittivity: 7 changes are off by 62%, 72% and 63% of their mean size; the sign is right in 8, 6 and 7 of 10.", "SrTiO₃'s permittivity between ±1 MV/cm at room temperature, from a fit that is probably extrapolated, and which of two directions in rutile a field lowers more, in r²SCAN+rVV10, PBEsol and the LDA: 1 value is off by 39%, 54% and 17%, or with signs 39%, 54% and 17% (mark 30%); the sign is right in 1, 1 and 1 of 1 (mark 100%). That misses.", "Undoped oxides' soft modes at room temperature, in r²SCAN+rVV10, PBEsol and the LDA: 11 values are off by a mean 17%, 27% and 15%, or with signs −14%, −27% and −9% (mark 15%). That misses.", "Undoped oxides' lattice constants at room temperature, in r²SCAN+rVV10, PBEsol and the LDA: 12 values are off by a mean 0.2%, 0.3% and 1.2%, or with signs −0.2%, −0.3% and −1.2% (mark 0.5%). That passes.", "Undoped oxides' optical permittivity, which for the first method is PBEsol's on its structure, in r²SCAN+rVV10, PBEsol and the LDA: 7 values are off by a mean 15%, 16% and 15%, or with signs 15%, 16% and 15% (mark 10%). That misses.", "Undoped oxides' gaps, mostly optical ones, in HSE06, the dielectric-dependent hybrid, r²SCAN+rVV10, PBEsol and the LDA: 18 values are off by a mean 8%, 6%, 29%, 42% and 40%, or with signs −2.6%, 3.0%, −29%, −42% and −40% (mark 10%); 11 changes are off by 38%, 20%, 38%, 48% and 43% of their mean size (mark 50%); the sign is right in 10, 11, 10, 9 and 10 of 11 (mark 80%). That passes.", "A ferroelectric cell's permittivity is that of one frozen domain. So a dopant or strain that makes it more polar can lower it here, and yet raise it at room temperature, by bringing the Curie point nearer. No such permittivity has a check against measurements.", "A finer k-mesh moved a soft mode's force constant by up to 0.1 eV/Å² in rutile, anatase and SrTiO₃, which is about 3% of a permittivity of 100, and 30% of one of 1,000. Equivalent axes can differ by as much. Four cases were repeated whole on finer meshes, which moved their gaps by under 1%.", "In the first 63 repeats in Quantum ESPRESSO, with other potentials, PBEsol's 1/ε differed by a median 3%. Soft crystals differed more: KTaO₃'s permittivity was about 330 here and 2,500 there, and BaO's 109 and 75.", "A doped cell is one arrangement, and not an average over them. So the arrangement, and the cell's shape, can decide the sign of a change, and of a trend with the share.", "The learned potential slightly favours polar forms. Of the first 135 cells that were searched again from another seed, two ended lower, by 1 and 4 meV per formula unit. "], "doubts": ["Some of these results are doubtful; see the notes after them."], "its_share_of_the_ions'_permittivity": {"r²SCAN+rVV10": [0.4, 0.4, 0.56], "LDA": [0.14, 0.14, 0.53]}, "gap_eV": {"r²SCAN+rVV10": 2.52, "LDA": 2.12, "HSE06": 3.63, "dielectric-dependent hybrid": 3.54}, "dielectric-dependent_hybrid's_share_of_exact_exchange": 0.158, "space_group": {"r²SCAN+rVV10": "P-4m2", "PBEsol": "P-4m2", "LDA": "P-4m2"}, "a_b_c_A": {"r²SCAN+rVV10": [3.796, 3.796, 9.673], "LDA": [3.764, 3.764, 9.599]}, "angles_deg": {"r²SCAN+rVV10": [90.0, 90.0, 90.0], "LDA": [90.0, 90.0, 90.0]}, "volume_per_formula_unit_A3": {"r²SCAN+rVV10": 34.85, "LDA": 33.99}, "what_explains_them_in_r²SCAN+rVV10": {"by_element": {"Ti": {"shortest_bond_A": 1.902, "coordination": 5.9, "largest_shift_A": 0.13}, "Sc": {"shortest_bond_A": 2.015, "coordination": 5.9, "largest_shift_A": 0.02}, "Mo": {"shortest_bond_A": 1.856, "coordination": 5.7, "largest_shift_A": 0.0}, "O": {"largest_shift_A": 0.13}}, "framework's_bonds": {"ideal": 96, "lost": 0, "new": 0}, "valence_edge": {"elements'_shares": {"O": 0.97}}, "conduction_edge": {"elements'_shares": {"Ti": 0.84, "Mo": 0.09, "O": 0.05}}}, "changes": {"from": "anatase TiO₂, stress-free", "the gap, in eV": {"r²SCAN+rVV10": -0.03, "LDA": 0.01, "HSE06": -0.06, "dielectric-dependent hybrid": 0.04, "methods_agree_on_the_sign": "no"}}, "second_code": {"method": "PBEsol in Quantum ESPRESSO 7.5, with PseudoDojo's norm-conserving potentials at 100 Ry, on VASP's PBEsol structure and k-points. It has its own optical permittivity, Born charges and forces, with the ions free only along VASP's responses to fields. A negative inverse means that this structure is unstable there.", "1000_over_each_principal_static_permittivity": {"VASP": [4.3, 4.3, 39.0], "Quantum ESPRESSO": [10.0, 10.0, 39.2]}, "its_pressure_less_VASP's_GPa": -0.5}, "r²SCAN+rVV10_structure": {"cell_A": [[7.593, 0.0, 0.0], [0.0, 7.593, 0.0], [0.0, 0.0, 9.673]], "fractional_positions": {"Ti": "0.0041 0.9959 0.0000; 0.0053 0.2500 0.2370; 0.2500 0.9999 0.7499; 0.0041 0.5041 0.0000; 0.2500 0.7500 0.5000; 0.0001 0.7500 0.2501; 0.2500 0.5001 0.7499; 0.4959 0.9959 0.0000; 0.4947 0.2500 0.2370; 0.7500 0.9947 0.7630; 0.4959 0.5041 0.0000; 0.4999 0.7500 0.2501; 0.7500 0.5053 0.7630", "Sc": "0.2500 0.2500 0.5018; 0.7500 0.7500 0.4982", "Mo": "0.7500 0.2500 0.5000", "O": "0.9992 0.0002 0.2042; 0.2500 0.2500 0.7186; 0.9861 0.2500 0.4504; 0.2500 0.9994 0.9611; 0.2500 0.9920 0.5507; 0.9996 0.2500 0.0401; 0.2500 0.2500 0.2825; 0.9998 0.0008 0.7958; 0.9992 0.4998 0.2042; 0.2500 0.7500 0.7144; 0.0080 0.7500 0.4493; 0.2500 0.5006 0.9611; 0.2500 0.5080 0.5507; 0.0006 0.7500 0.0389; 0.2500 0.7500 0.2856; 0.9998 0.4992 0.7958; 0.5008 0.0002 0.2042; 0.7500 0.2500 0.7086; 0.5139 0.2500 0.4504; 0.7500 0.0004 0.9599; 0.7500 0.0139 0.5496; 0.5004 0.2500 0.0401; 0.7500 0.2500 0.2914; 0.5002 0.0008 0.7958; 0.5008 0.4998 0.2042; 0.7500 0.7500 0.7175; 0.4920 0.7500 0.4493; 0.7500 0.4996 0.9599; 0.7500 0.4861 0.5496; 0.4994 0.7500 0.0389; 0.7500 0.7500 0.2814; 0.5002 0.4992 0.7958"}}, "notes_on_the_results": {"doubts": ["In PBEsol a vibration that carries a dipole is so soft that the static permittivity along b (the most polarisable axis in PBEsol) is uncertain by more than 20%.", "The functionals differ more than twofold on the static permittivity along b (the most polarisable axis in PBEsol).", "The two codes differ by over 25% on a principal 1/ε, since a mode so soft depends on the potentials."]}, "run_times": ["a search with the learned potential PET-MAD (48 atoms): 299 s on 16 vCPUs (AMD EPYC).", "a search with the learned potential PET-MAD (48 atoms): 317 s on 32 vCPUs (Intel Xeon).", "PBEsol permittivity and Born charges by perturbation theory in Quantum ESPRESSO (48 atoms): 2,576 s on 32 vCPUs (AMD EPYC).", "PBEsol forces on displaced atoms in Quantum ESPRESSO, 3 runs (48 atoms): 394 to 463 s each on 32 vCPUs (AMD EPYC, Intel Xeon)."]}